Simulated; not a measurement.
{"formula": "K2LiAlH6", "space_group": "R-3m", "property": "point defect", "of": {"defect": "Li vacancy"}, "method": {"name": "HSE06 supercell at one k-point, with the atoms held where r²SCAN left them after a search in PBEsol, and corrected for its size", "program": "VASP 6.6.1, with our DFT code for the band gap and the permittivities, and pydefect 0.10.1 for the correction"}, "notes": ["Charges from +1 to −1 were calculated, in a supercell of 60 atoms whose images lie 9.6 Å apart. There, at one mean-value k-point, away from Γ, VASP relaxed eight defect structures with PBEsol, and then, with r²SCAN, the best at each charge that the defect held. A relaxation stops, often at its first step in the second functional, once it is predicted to gain under 4 meV more in the first or 8 meV in the second, and that gain is counted. One that runs out of steps may have up to 50 meV left. The size correction (after Kumagai and Oba) uses a static permittivity of 7.5 to 8.3 by axis.", "Only the nearest neighbours are listed, so longer bonds may be left out.", "The remaining notes are on the crystal's structure and ground state.", "The gap in r²SCAN is typically 20 to 30% too narrow, by our tests."], "caution": "Some of these results are doubtful; see the notes after them.", "values": {"host_band_gap_eV": 3.69, "stable_charges": [1, -1], "further_charges_may_be_stable": true, "transition_levels": [{"charges": "+1/-1", "above_valence_band_eV": 1.7, "below_conduction_band_eV": 1.99}]}, "structure": {"cell": {"a": 5.564, "c": 27.142}, "sites": [["K", "6c", 0, 0, 0.127], ["K", "6c", 0, 0, 0.2863], ["Li", "6c", 0, 0, 0.4075], ["Al", "3a", 0, 0, 0], ["Al", "3b", 0, 0, 0.5], ["H", "18h", 0.1445, 0.8555, 0.4608], ["H", "18h", 0.1512, 0.8488, 0.0372]], "relaxed_in": "r²SCAN", "starting_structure": "a calculated one from the Materials Project"}, "ground_state": {"method": "r²SCAN", "program": "our DFT code", "energy_above_hull_meV_per_atom": 0, "magnetic_order": "none"}, "notes_on_the_results": {"notes": ["VASP then ran HSE06 on four of the defect's structures and on the perfect cell, with the atoms held. Those are the states that were stable in r²SCAN or might become so, and the hybrid hasn't tested any other charge. The valence-band top is the perfect cell's highest level, moved by r²SCAN's step from its k-point to the true top, and the gap of 3.7 eV is HSE06's by our DFT code.", "As the Fermi level rises through the gap, the defect's charge goes from +1 to −1. (+1/−1) lies 1.70 eV above the valence-band top and 1.99 eV below the conduction-band bottom. It takes more than one electron at once (negative U), and there the charge 0 lies 1.14 eV higher.", "Counting from the valence-band top, the study from r²SCAN's energies, in the same gap, has (+1/−1) at 1.59 eV.", "At a charge of −1, its 6 nearest H (at first 2.01 Å away) move about 0.15 Å outwards. At a charge of +1, one H atom nearby moves 2.5 Å, into the empty site, and then has 1 H at 0.75 Å, while one other H atom moves 2.1 Å towards the site.", "The study in r²SCAN has these doubts, which the hybrid hasn't tested. With the Fermi level at the valence-band top, Al on Li's site and a distant vacancy of Al together cost 1.9 eV less, so there this vacancy may turn into such a pair.", "HSE06 often makes so wide a gap too narrow, by a few tenths of an eV or, in the widest, by over 2 eV, so levels may lie further from one edge or both than is given, and one just inside the true gap may be missed."], "on_the_method": {"known_error": "This sort of defect wasn't checked systematically, but donors' levels deeper than 0.1 eV were 0.3 eV from measured ones on average, and anion vacancies' 0.5 eV."}}, "run_times": {"this_property": ["Our DFT code, r²SCAN single point (20 atoms, 32 k-points): 5 s on 4 vCPUs (AMD EPYC).", "Our DFT code, HSE06 single point with band energies (20 atoms, 25 k-points, bands at 1 k-point): 47 s on 16 vCPUs (AMD EPYC).", "Our DFT code, r²SCAN single point with band energies (20 atoms, 108 k-points, bands at 4 k-points): 7 s on 4 vCPUs (AMD EPYC).", "Our DFT code, r²SCAN DFPT Γ-point phonons, permittivity and Born charges with their ground state (20 atoms, 32 k-points, further k-points of its own for the field's response): 18 s on 16 vCPUs (AMD EPYC).", "pydefect, finite-size charge corrections, 13 runs: 2 to 3 s each on 4 vCPUs (AMD EPYC), summing to 31 s.", "Its runs, timed or not, include those on the perfect crystal, and the semilocal search for the defect's structures."]}}